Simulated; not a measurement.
{"formula": "BaSrS2", "space_group": "P4/mmm", "property": "relaxed structure and formation energy", "method": {"name": "r²SCAN+rVV10", "program": "dft"}, "notes": ["A learned potential took the relaxation's first steps, and DFT finished it. No distortion of lower symmetry was looked for, except any that an order of spins or orbitals brings, so the crystal may be unstable against one.", "The hull is built from a list of measured and predicted phases of these elements, in the same method. Most of those were relaxed by a learned potential and then loosely by DFT, which in a few left the potential's cell as it was.", "A label such as S1 counts that element's sites, in the structure's order.", "The formation energy is relative to bcc Ba, fcc Sr (ferromagnetic in r²SCAN+rVV10, unlike the real metal; the moments lower that metal by about 8 meV per Sr atom) and orthorhombic S₈.", "The gap in r²SCAN+rVV10 is typically 20 to 30% too narrow, by our tests."], "caution": "Some of these results are doubtful; see the notes after them.", "values": {"formation_energy_eV_per_atom": -2.433, "energy_above_hull_meV_per_atom": 36, "cohesive_energy_eV_per_atom": 5.01, "band_gap_eV": 2.6, "gap_is_direct": true, "least_direct_gap_eV": 2.6, "density_g_per_cm3": 3.98, "volume_Å3_per_atom": 30.12, "magnetic_order": "none", "dimensions_of_bonding": 3, "is_polar": false, "nearest_neighbours_Å": {"Ba–S": 3.11, "Sr–S": 3.11}, "neighbours": {"Ba": "6 S at 3.11 Å [BaS₆ octahedron]", "Sr": "6 S at 3.11 Å [SrS₆ octahedron]", "S1": "2 Ba at 3.11 Å and 4 Sr at 3.11 Å", "S2": "2 Sr at 3.11 Å and 4 Ba at 3.11 Å"}, "lowest_mixture_of_other_formulas": [{"formula": "BaS", "space_group": "Fm-3m", "share_of_atoms": 0.5, "formation_energy_eV_per_atom": -2.448, "structure_is_from": "the Materials Project"}, {"formula": "SrS", "space_group": "Fm-3m", "share_of_atoms": 0.5, "formation_energy_eV_per_atom": -2.489, "structure_is_from": "the Materials Project"}], "energy_above_that_mixture_meV_per_atom": 36}, "structure": {"cell": {"a": 4.401, "c": 6.221}, "sites": [["Ba", "1a", 0, 0, 0], ["Sr", "1d", 0.5, 0.5, 0.5], ["S", "1b", 0, 0, 0.5], ["S", "1c", 0.5, 0.5, 0]], "relaxed_in": "r²SCAN+rVV10", "before_relaxation": {"source": "a calculated one from the Open Quantum Materials Database", "space_group": "P4/mmm", "cell": {"a": 4.431, "c": 6.265}, "sites": [["Ba", "1a", 0, 0, 0], ["Sr", "1d", 0.5, 0.5, 0.5], ["S", "1b", 0, 0, 0.5], ["S", "1c", 0.5, 0.5, 0]]}}, "notes_on_the_results": {"notes": ["Through its 6 S, Ba shares edges with 4 Ba and 8 Sr, and corners with 6 Ba (Ba–S–Ba 180°). Through its 6 S, Sr shares edges with 8 Ba and 4 Sr, and corners with 6 Sr (Sr–S–Sr 180°).", "Another structure of this formula, one from Alexandria in space group R-3m, lies 23 meV per atom below the crystal. That structure has a formation energy of −2.456 eV per atom and 29.8 Å³ per atom, and is listed with 4 atoms in its primitive cell. On its own mesh of k-points, that structure's gap is 2.6 eV in r²SCAN+rVV10.", "No moments survive from a start with parallel spins.", "The band gap is direct, at Γ."], "on_the_method": {"known_error": "On compounds with a large volume per atom in our tests, it missed measured formation enthalpies by 0.06 eV per atom and volumes by 1.7% on average. Its competing phases and elements may have used any of our builds. Put on one zero, their energies agreed within 0.13 meV per atom in nine of ten, but about one magnetic run in fifty ended in another state."}}, "run_times": {"relaxation_and_ground_state": ["The learned potential PET-MAD, first guess at the structure, which DFT may not use (4 atoms): 11 s on 4 vCPUs (AMD EPYC).", "r²SCAN+rVV10 single point, 2 runs (4 atoms): 6 s (72 k-points, spin-polarised) and 7 s (294 k-points) on 4 vCPUs (AMD EPYC).", "r²SCAN+rVV10 relaxation (4 atoms, 72 k-points, 4 steps): 8 s on 4 vCPUs (AMD EPYC).", "r²SCAN+rVV10 single point with band energies, 2 runs (4 atoms, 72 k-points): 7 s (bands at 20 k-points) and 8 s (bands at 78 k-points) on 4 vCPUs (AMD EPYC).", "Together these used 3.1 vCPU-minutes."]}}